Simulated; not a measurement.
{"formula": "La2ScCrS6", "space_group": "P2_1/c", "property": "effective masses", "method": {"name": "r²SCAN without spin–orbit coupling or phonons, as the bare bands' conductivity masses, averaged over each edge's carriers at 300 K", "program": "The DFT code and BoltzTraP2 26.3.1", "known_error": "We have no test on magnets, whose masses depend strongly on the functional."}, "notes": ["A carrier's mass is the harmonic mean over directions.", "The distance to the next band is the least at one k-point, among the states within 0.1 eV of the edge.", "The moments are held in their order, which a real crystal may have lost at 300 K. Another order, even of nearly the same energy, can halve or double a heavy mass.", "The remaining notes are on the crystal's structure and ground state.", "r²SCAN can choose the wrong magnetic order, or give one to a crystal that really has none."], "caution": "The crystal's structure or ground state is in some doubt; see the notes after the results.", "structure": {"cell": {"a": 6.489, "b": 7.056, "c": 11.411, "beta": 124.03}, "sites": [["La", "4e", 0.2829, 0.0917, 0.7513], ["Sc", "2a", 0, 0, 0], ["Cr", "2d", 0.5, 0, 0.5], ["S", "4e", 0.1537, 0.021, 0.2576], ["S", "4e", 0.2425, 0.6856, 0.0504], ["S", "4e", 0.3735, 0.199, 0.0516]], "relaxed_in": "r²SCAN", "starting_structure": "a calculated one from the Alexandria database"}, "values": {"electron_mass_mₑ": 0.99, "electron_masses_by_direction_mₑ": {"along b": 0.73, "along a": 0.82, "normal to the ab plane": 2.3}, "electron_density_of_states_mass_mₑ": 1.4, "effective_density_of_conduction_states_at_300_K_per_cm3": 4.4e+19, "conduction_bottom_at": "Γ", "distance_to_the_next_conduction_band_of_its_spin_eV": 0.12, "hole_mass_mₑ": 0.77, "hole_masses_by_direction_mₑ": {"normal to the ab plane": 0.36, "along a": 1.5, "along b": 2.1}, "hole_density_of_states_mass_mₑ": 0.94, "effective_density_of_valence_states_at_300_K_per_cm3": 2.3e+19, "valence_top_at": "Γ", "distance_to_the_next_valence_band_of_its_spin_eV": 0.06}, "ground_state": {"method": "r²SCAN", "program": "dft", "energy_above_hull_meV_per_atom": 13, "magnetic_order": "antiferromagnetic"}, "notes_on_the_results": {"notes": ["The remaining notes are on the crystal's structure and ground state.", "Without a U, the gap in r²SCAN of a compound with moments on an open d shell can be several times too narrow."]}, "run_times": {"this_property": ["r²SCAN single point with band energies, 6 runs (20 atoms, 96 k-points, spin-polarised): from 39 s (bands at 44 k-points) to 98 s (bands at 320 k-points) on 16 vCPUs (AMD EPYC), summing to 7.7 min.", "BoltzTraP2, band interpolation and Boltzmann transport (20 atoms, 12 bands, 635 irreducible k-points): 29 s on 4 vCPUs (AMD EPYC).", "Together these used 2.1 vCPU-hours."]}}